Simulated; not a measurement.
{"material": "amorphous SiO₂/largely crystalline HfO₂ with an oxide layer of 75% Yb and 25% Sr", "family": "dipole layers between amorphous silica and largely crystalline hafnia", "design": {"dopant": "Yb", "codopant": "Sr", "share": 25}, "added_cations_1e14_per_cm2": {"Sr": 1.81, "Yb": 5.44}, "method": "Learned potentials made this structure. NEP89 quenched the two films, and PET-MAD relaxed them, and then, with every mass set to 25 u, melted the middle of the stack at 5000 K, held it at 3200 K for 4.5 ps, cooled it to 1400 K in 9 ps and then to 100 K, and relaxed it. r²SCAN in VASP at 420 eV (PAW, Γ point, dipole correction) then relaxed it for up to 12 steps, towards 0.12 eV/Å. Atoms tagged 0 stayed where the potentials put them, and those tagged 2 moved as one body. A threshold shift is the vacuum step of a blank, which is the same stack with a layer of HfO₂, less this stack's. The learned potential is poor for open 4f shells, so it melted Lu in place of Yb, and only the DFT relaxation tells the two apart. There Yb is trivalent, with its 4f electrons held in the core, so their levels are left out of the gap. Our DFT code has no PAW file of Eu, Gd or Yb with 4f in the core, so VASP calculated these cells. The undoped ones are our DFT code's.", "check_against_measurements": "This method missed its check: for six elements, differences between mean shifts were 0.32 V off, where 0.25 was allowed and predicting no change gives 0.44. That supports a large change's direction, and not its size. The other quantities are unchecked. Measured with Sr alone, in other stacks: the most negative of five caps of unknown dose (Kirsch et al., Applied Physics Letters, 2008), whose shifts were 0.25 to 0.6 V in size (Sivasubramani et al., VLSI Symposium 2007). No measured shift was compared for Yb.", "limits": "There is no silicon channel, gate metal or fixed charge, and the layer was put at the interface by hand. The potentials have no explicit long-range electrostatics. PET-MAD's energies favour large dipoles more than r²SCAN's do, so it probably exaggerates differences between layers. The slab's free faces can set its gap. The melt's height is fixed by an assumed volume for each oxide, which the added thickness mostly repeats.", "note": "This is one small glass. Its step scatters from glass to glass by 0.6 to 1.2 V, depending on the layer, so only the mean of many is a prediction. A state's shares are of its weight inside VASP's PAW spheres, and another division would give other shares.", "zero_of_the_shifts": "The blank only adds HfO₂ to HfO₂, which should shift nothing, yet its vacuum step lies 0.26 ± 0.05 V from that of the stack with no layer, for an unknown cause. So the zero of these shifts is unsure by about that much, and those from the blank were mostly more negative than the measured ones.", "threshold_shift_of_all_cells_V": {"mean": -0.468, "standard_error": 0.078, "cells": 127, "mean_from_the_stack_with_no_layer": -0.205}, "r2SCAN": {"vacuum_step_hafnia_less_silica_eV": -1.208, "slab_gap_eV": 3.992, "highest_filled_state_shares": {"O": 0.86, "Si": 0.0, "Hf": 0.01, "Yb": 0.12, "Sr": 0.0}, "lowest_empty_state_shares": {"O": 0.15, "Si": 0.0, "Hf": 0.85, "Yb": 0.0, "Sr": 0.0}, "threshold_shift_V": -0.65, "largest_force_left_eV_per_angstrom": 0.24, "dopants": {"Sr": {"effective_coordination_number": 5.17, "oxygen_bond_angstrom": 2.584, "share_of_its_oxygens_on_Si": 0.67, "share_of_its_oxygens_on_Hf": 0.5}, "Yb": {"effective_coordination_number": 5.39, "oxygen_bond_angstrom": 2.191, "share_of_its_oxygens_on_Si": 0.21, "share_of_its_oxygens_on_Hf": 0.83}}, "Si_O_Si_bridges": 43, "oxygens_on_one_Si": 10, "O_O_bonds": 0}, "structure_from_the_learned_potentials": {"cell_angstrom": [10.5, 10.5, 29.0], "elements": "O O Si O Si O O O O O Si Si O O O O O O O Si O O Si O O O O O Si O O O O Si O Si O Si O O Si O O O Si O O O Si O Si Si Si Si Si O O O O O O O O O Si Si Si Si O Si O Si Hf O O O Hf Hf O O O O O O Hf Hf O O O O O O O O O O O O O O O Hf Hf O O Hf Hf O O Hf Hf O O O Hf O O Hf Hf Hf O Hf O O O O O Hf O O Hf Hf O Hf O O O O Hf Hf O O Hf Hf Yb O O O O O Sr Yb O Yb O Sr O Yb Yb O O Yb O", "tags": "0001001101111000001110110011010100000101011001001011111111001111100000001122122121212221211112212222221121111222212211221121211222112111121211121111111111111111111", "positions_angstrom": [[3.497, 2.172, 6.199], [4.709, 10.22, 8.526], [0.591, 2.062, 8.561], [7.417, 2.527, 9.432], [2.102, 1.363, 6.209], [1.678, 7.81, 5.101], [1.858, 1.544, 12.467], [2.787, 3.628, 11.052], [9.574, 1.588, 8.217], [8.513, 0.401, 10.436], [6.706, 3.978, 9.667], [8.911, 5.43, 11.523], [5.38, 3.758, 10.581], [1.025, 2.388, 5.544], [9.637, 4.157, 6.292], [4.038, 8.484, 5.753], [7.383, 0.137, 8.168], [5.687, 0.768, 6.359], [4.79, 8.46, 10.564], [4.102, 4.559, 11.239], [9.785, 6.189, 10.385], [10.448, 8.305, 8.834], [4.514, 1.004, 9.506], [7.725, 4.639, 10.716], [1.365, 6.654, 7.482], [8.922, 6.267, 7.913], [8.186, 8.208, 9.873], [2.334, 7.848, 9.755], [2.509, 8.99, 5.859], [0.977, 10.428, 14.523], [2.26, 10.498, 5.334], [3.044, 1.194, 10.1], [4.19, 7.248, 8.13], [8.236, 1.189, 9.036], [9.948, 6.637, 5.566], [6.011, 10.142, 7.5], [7.526, 5.428, 5.872], [3.9, 7.407, 9.744], [5.747, 3.474, 6.274], [4.418, 9.705, 12.94], [4.978, 2.168, 6.814], [5.662, 3.049, 14.197], [0.749, 5.085, 15.768], [4.911, 2.234, 8.457], [9.001, 5.64, 6.421], [6.315, 5.723, 14.189], [5.216, 6.1, 6.234], [1.629, 1.094, 7.758], [0.87, 1.342, 13.76], [0.963, 3.523, 7.921], [5.145, 4.595, 14.209], [9.305, 7.211, 9.208], [5.263, 9.642, 11.626], [2.118, 2.154, 11.012], [7.693, 6.566, 14.001], [3.998, 5.942, 10.424], [4.301, 4.807, 12.812], [6.175, 7.714, 18.467], [6.573, 4.87, 8.327], [2.074, 9.091, 7.412], [6.86, 9.393, 11.847], [5.412, 0.633, 10.806], [9.374, 9.217, 12.179], [9.801, 1.277, 13.319], [8.255, 9.355, 11.045], [6.244, 4.941, 6.72], [4.938, 7.596, 6.762], [1.471, 7.997, 8.407], [6.199, 8.6, 7.034], [1.042, 6.544, 5.883], [1.518, 5.007, 5.599], [0.704, 3.779, 6.319], [9.888, 9.192, 19.796], [4.774, 2.497, 19.499], [6.396, 6.498, 22.083], [9.896, 3.975, 21.894], [6.337, 3.882, 19.725], [8.146, 5.382, 22.376], [8.141, 9.261, 23.829], [9.795, 10.402, 18.191], [6.396, 3.973, 21.892], [8.133, 5.101, 20.26], [2.895, 6.497, 22.085], [10.043, 5.513, 18.34], [4.645, 5.383, 22.375], [1.144, 0.135, 22.361], [8.148, 6.822, 23.896], [8.072, 2.676, 19.892], [9.894, 1.254, 22.075], [4.921, 7.932, 16.109], [0.978, 7.962, 19.882], [3.346, 7.418, 18.961], [4.617, 4.98, 20.274], [4.643, 9.262, 23.833], [4.645, 6.822, 23.899], [2.823, 4.968, 18.045], [6.392, 9.226, 21.88], [4.643, 4.008, 23.844], [9.895, 6.5, 22.074], [4.643, 1.567, 23.89], [9.896, 9.228, 21.878], [6.396, 7.972, 23.466], [1.474, 6.431, 18.674], [8.152, 0.008, 20.228], [2.895, 9.223, 21.879], [9.407, 9.69, 14.086], [9.945, 3.895, 19.683], [2.916, 10.297, 18.107], [6.77, 2.29, 17.46], [1.144, 5.383, 22.374], [9.896, 7.97, 23.46], [1.146, 4.009, 23.846], [1.144, 1.566, 23.892], [1.228, 2.703, 19.841], [2.895, 7.972, 23.466], [2.894, 1.249, 22.074], [7.783, 0.107, 15.243], [4.574, 0.99, 18.038], [9.895, 2.716, 23.473], [6.395, 2.715, 23.472], [8.802, 5.761, 14.889], [8.251, 1.298, 18.499], [8.144, 4.008, 23.848], [6.341, 5.052, 18.125], [2.893, 3.973, 21.89], [6.566, 10.365, 18.156], [1.152, 10.453, 20.2], [4.643, 0.133, 22.36], [1.14, 6.821, 23.896], [6.394, 1.25, 22.077], [6.684, 1.838, 15.527], [3.013, 3.702, 19.684], [8.145, 1.566, 23.894], [2.801, 9.131, 19.757], [4.663, 10.098, 20.093], [8.151, 6.515, 12.44], [4.916, 0.746, 16.108], [1.144, 9.261, 23.832], [10.207, 6.88, 16.038], [8.145, 0.136, 22.36], [10.429, 8.111, 14.59], [8.199, 2.852, 14.828], [6.555, 9.135, 19.767], [2.895, 2.715, 23.47], [7.98, 6.406, 18.545], [9.605, 4.285, 12.414], [4.193, 4.848, 15.511], [1.198, 2.605, 14.754], [1.235, 5.122, 20.276], [0.722, 2.165, 10.165], [7.896, 2.345, 12.293], [9.901, 3.933, 14.516], [1.234, 7.565, 17.093], [1.106, 1.208, 18.361], [8.307, 7.988, 19.925], [3.313, 9.413, 15.006], [7.648, 8.12, 14.429], [2.43, 3.857, 16.126], [4.678, 6.4, 17.522], [9.855, 2.547, 18.071], [2.914, 2.376, 17.713], [6.8, 8.839, 16.324], [8.605, 7.705, 16.981]]}, "structure_after_r2SCAN": {"cell_angstrom": [10.5, 10.5, 29.0], "elements": "O O Si O Si O O O O O Si Si O O O O O O O Si O O Si O O O O O Si O O O O Si O Si O Si O O Si O O O Si O O O Si O Si Si Si Si Si O O O O O O O O O Si Si Si Si O Si O Si Hf O O O Hf Hf O O O O O O Hf Hf O O O O O O O O O O O O O O O Hf Hf O O Hf Hf O O Hf Hf O O O Hf O O Hf Hf Hf O Hf O O O O O Hf O O Hf Hf O Hf O O O O Hf Hf O O Hf Hf Yb O O O O O Sr Yb O Yb O Sr O Yb Yb O O Yb O", "tags": "0001001101111000001110110011010100000101011001001011111111001111100000001122122121212221211112212222221121111222212211221121211222112111121211121111111111111111111", "positions_angstrom": [[3.497, 2.172, 6.199], [4.709, 10.22, 8.526], [0.591, 2.062, 8.561], [7.441, 2.535, 9.44], [2.102, 1.363, 6.209], [1.678, 7.81, 5.101], [2.001, 1.544, 12.462], [2.833, 3.642, 11.055], [9.574, 1.588, 8.217], [8.532, 0.386, 10.415], [6.756, 3.998, 9.675], [9.067, 5.393, 11.45], [5.428, 3.794, 10.575], [1.025, 2.388, 5.544], [9.637, 4.157, 6.292], [4.038, 8.484, 5.753], [7.383, 0.137, 8.168], [5.687, 0.768, 6.359], [4.824, 8.462, 10.557], [4.144, 4.581, 11.221], [9.915, 6.13, 10.288], [10.448, 8.305, 8.834], [4.546, 1.0, 9.508], [7.808, 4.652, 10.699], [1.365, 6.654, 7.482], [8.922, 6.267, 7.913], [8.211, 8.16, 9.887], [2.346, 7.87, 9.749], [2.509, 8.99, 5.859], [1.136, 10.427, 14.549], [2.26, 10.498, 5.334], [3.081, 1.2, 10.086], [4.19, 7.248, 8.13], [8.236, 1.189, 9.036], [9.948, 6.637, 5.566], [6.011, 10.142, 7.5], [7.526, 5.428, 5.872], [3.909, 7.424, 9.744], [5.747, 3.474, 6.274], [4.487, 9.704, 12.942], [4.978, 2.168, 6.814], [5.879, 3.08, 14.025], [1.046, 5.165, 15.52], [4.911, 2.234, 8.457], [9.001, 5.64, 6.421], [6.546, 5.75, 14.005], [5.216, 6.1, 6.234], [1.629, 1.094, 7.758], [1.051, 1.333, 13.772], [0.963, 3.523, 7.921], [5.377, 4.637, 14.083], [9.335, 7.193, 9.197], [5.317, 9.633, 11.624], [2.171, 2.162, 11.0], [7.931, 6.595, 13.917], [4.003, 5.958, 10.415], [4.39, 4.855, 12.789], [6.499, 7.826, 18.234], [6.573, 4.87, 8.327], [2.074, 9.091, 7.412], [6.914, 9.371, 11.834], [5.46, 0.622, 10.793], [9.482, 9.252, 12.103], [9.995, 1.272, 13.288], [8.304, 9.335, 11.031], [6.244, 4.941, 6.72], [4.938, 7.596, 6.762], [1.471, 7.997, 8.407], [6.199, 8.6, 7.034], [1.042, 6.544, 5.883], [1.518, 5.007, 5.599], [0.704, 3.779, 6.319], [10.182, 9.34, 19.536], [5.075, 2.632, 19.324], [6.72, 6.64, 21.805], [10.22, 4.116, 21.615], [6.658, 3.991, 19.463], [8.469, 5.524, 22.097], [8.465, 9.403, 23.55], [10.097, 10.57, 17.953], [6.719, 4.115, 21.613], [8.467, 5.242, 19.994], [3.219, 6.639, 21.806], [10.374, 5.666, 18.063], [4.969, 5.525, 22.097], [1.468, 0.277, 22.082], [8.472, 6.964, 23.617], [8.385, 2.811, 19.659], [10.218, 1.396, 21.797], [5.203, 7.933, 15.942], [1.259, 8.136, 19.532], [3.639, 7.541, 18.75], [4.944, 5.13, 19.984], [4.966, 9.404, 23.554], [4.969, 6.964, 23.62], [3.111, 5.081, 17.823], [6.716, 9.367, 21.601], [4.967, 4.15, 23.566], [10.219, 6.642, 21.795], [4.967, 1.708, 23.611], [10.219, 9.37, 21.599], [6.72, 8.114, 23.187], [1.797, 6.57, 18.414], [8.469, 0.155, 19.975], [3.219, 9.365, 21.6], [9.598, 9.694, 13.998], [10.255, 4.056, 19.424], [3.177, 10.405, 17.864], [6.972, 2.394, 17.325], [1.468, 5.524, 22.096], [10.219, 8.112, 23.182], [1.47, 4.151, 23.568], [1.468, 1.708, 23.613], [1.526, 2.87, 19.587], [3.219, 8.113, 23.188], [3.218, 1.391, 21.795], [7.974, 0.188, 15.078], [4.852, 1.1, 17.894], [10.219, 2.858, 23.195], [6.718, 2.857, 23.193], [9.018, 5.79, 14.84], [8.549, 1.441, 18.272], [8.467, 4.15, 23.569], [6.706, 5.159, 17.877], [3.217, 4.115, 21.612], [6.922, 10.467, 17.934], [1.453, 10.599, 19.949], [4.967, 0.275, 22.081], [1.464, 6.963, 23.617], [6.718, 1.392, 21.799], [6.87, 1.892, 15.396], [3.329, 3.832, 19.454], [8.468, 1.708, 23.615], [3.087, 9.257, 19.502], [4.969, 10.247, 19.796], [8.417, 6.534, 12.371], [5.185, 0.76, 15.987], [1.467, 9.403, 23.553], [10.511, 6.94, 15.835], [8.468, 0.278, 22.082], [10.657, 8.089, 14.331], [8.392, 2.905, 14.751], [6.883, 9.255, 19.516], [3.218, 2.857, 23.191], [8.313, 6.55, 18.294], [9.766, 4.24, 12.322], [4.513, 4.885, 15.439], [1.388, 2.592, 14.765], [1.541, 5.285, 20.015], [0.763, 2.169, 10.166], [8.069, 2.308, 12.246], [10.123, 3.958, 14.423], [1.648, 7.608, 16.748], [1.4, 1.354, 18.125], [8.617, 8.138, 19.684], [3.398, 9.282, 15.026], [7.876, 8.157, 14.32], [2.699, 3.954, 15.953], [4.989, 6.445, 17.375], [10.141, 2.712, 17.84], [3.245, 2.49, 17.546], [7.01, 8.943, 16.158], [8.966, 7.89, 16.781]]}, "run_times": ["melt and quench of 2 cells with the learned potential PET-MAD, 64 runs (163 atoms): 2,283 to 5,986 s each on 4 vCPUs (AMD EPYC, Intel Xeon).", "r²SCAN relaxation in VASP, 127 runs (163 atoms): 1,312 to 5,011 s each on 16 vCPUs (AMD EPYC, Intel Xeon).", "HSE06 single point in VASP, 4 runs (163 atoms): 970 to 1,998 s each on 16 vCPUs (AMD EPYC)."]}